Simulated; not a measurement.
{"formula": "TmSb", "space_group": "Pm-3m", "property": "plasma frequency and Fermi velocity", "method": {"name": "r²SCAN+rVV10", "program": "Our DFT code and BoltzTraP2 26.3.1", "known_error": "In our tests on 28 metals, its plasma frequencies missed the measured ones by 13% in the median and were mostly too high, most of all in the magnets Fe and FeSn, at 1.7 and 2.6 times the measured."}, "notes": ["BoltzTraP2 interpolated the bands from 2255 irreducible k-points. The sums over the Fermi surface are at 300 K, without spin–orbit coupling. The plasma frequency is Drude's, unscreened. All electrons are taken to have one mean free path λ, which isn't calculated. Correlations that make electrons heavier are left out.", "The remaining notes are on the crystal's structure and ground state.", "Tm is calculated as trivalent, with its 4f electrons held in the core, so their moment and levels are left out. Its PAW file is pslibrary's, regenerated with an added f projector that was set by agreement with VASP.", "The ground state's values with spin–orbit coupling are our DFT code's without it, plus the changes that VASP finds in r²SCAN, since our DFT code can't add it with our PAW files that hold 4f electrons in the core."], "values": {"plasma_frequency_eV": 4.37, "rms_fermi_velocity_1e5_m_per_s": 6.5, "resistivity_times_mean_free_path_1e-16_ohm_m2": 17.8}, "structure": {"cell": {"a": 3.726}, "sites": [["Tm", "1a", 0, 0, 0], ["Sb", "1b", 0.5, 0.5, 0.5]], "relaxed_in": "r²SCAN+rVV10", "starting_structure": "a calculated one from the Open Quantum Materials Database"}, "ground_state": {"method": "r²SCAN+rVV10", "program": "our DFT code", "energy_above_hull_meV_per_atom": 444, "magnetic_order_without_4f_moments": "none"}, "notes_on_the_results": {"notes": ["On their own k-mesh, these sums have 0.45 states per eV and atom at the Fermi level.", "The remaining notes are on the crystal's structure and ground state.", "The crystal lies 444 meV per atom above another structure of this formula, a measured one (COD 9008752) in space group Fm-3m."]}, "run_times": {"this_property": ["Our DFT code, r²SCAN+rVV10 single point with band energies, 8 runs (2 atoms, 864 k-points): from 7 s (bands at 60 k-points) to 18 s (bands at 320 k-points) on 4 vCPUs (Intel Xeon), summing to 98 s.", "Our DFT code, r²SCAN+rVV10 single point with band energies (2 atoms, 864 k-points, bands at 2,255 k-points): 5 s on 16 vCPUs (AMD EPYC).", "BoltzTraP2, band interpolation and Boltzmann transport, 5 runs (2 atoms, 4 bands): from 10 s (60 irreducible k-points) to 91 s (2,255 irreducible k-points) on 4 vCPUs (AMD EPYC), summing to 2.5 min.", "Together these used 18 vCPU-minutes."]}}